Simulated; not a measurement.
{"formula": "Nb3Fe8Ni", "space_group": "R3m", "property": "electric field gradients and quadrupole couplings", "method": {"name": "r²SCAN", "program": "our DFT code", "known_error": "In our tests on 74 crystals, none a known magnet or with a U, 83 quadrupole couplings lay typically 10% from the measured ones, but small ones can be far off, and in four salts with nearly degenerate d orbitals Fe's Mössbauer splittings were mostly 1.6 to 3 times too large."}, "notes": ["The gradients are for atoms at rest. Vzz is the tensor's principal value of largest size. A coupling is the size of eQVzz/h, for the isotope's tabulated quadrupole moment Q (Stone, IAEA, INDC(NDS)-0833, 2021). A site's number counts its element's sites in the structure's order.", "The gradient at Ni is less sure than the known error says. In our repeats of gradients over 0.3 × 10²¹ V/m² that passed our other checks, our DFT code's and VASP's sizes differed by over a quarter at 17 of 48 sites of Ni and 12 of 44 of Ir, against 4% of all others.", "The gradients are those of the magnetic state, whose order, uneven filling of the orbitals or slight distortion can give a site a gradient or an asymmetry that the structure's symmetry forbids. Where it makes a site's atoms differ, the largest is given. An NQR line leaves out the hyperfine field of that order, which would split it.", "The remaining notes are on the crystal's structure and ground state.", "r²SCAN puts the magnetic metals Cr, Fe and Co too low in energy beside many of their compounds, so one that has been made can seem unstable, most of all where that element is among its competing phases.", "r²SCAN can give a metal moments that are too large, or that the real one lacks, and can choose the wrong order."], "caution": "Some of these results are doubtful; see the notes after them.", "values": {"sites": {"Nb1": {"Vzz_1e21_V_per_m2": -1.37, "asymmetry": 0.0, "Vzz_axis": "along c (towards a neighbouring Nb)", "isotope": "93Nb", "quadrupole_coupling_size_MHz": 10.6, "highest_NQR_line_MHz": 1.76}, "Nb2": {"Vzz_1e21_V_per_m2": -1.67, "asymmetry": 0.0, "Vzz_axis": "along c (towards a neighbouring Nb)", "isotope": "93Nb", "quadrupole_coupling_size_MHz": 12.9, "highest_NQR_line_MHz": 2.15}, "Nb3": {"Vzz_1e21_V_per_m2": 1.56, "asymmetry": 0.0, "Vzz_axis": "along c (towards a neighbouring Ni)", "isotope": "93Nb", "quadrupole_coupling_size_MHz": 12.1, "highest_NQR_line_MHz": 2.02}, "Fe1": {"Vzz_1e21_V_per_m2": -5.92, "asymmetry": 0.0}, "Fe2": {"Vzz_1e21_V_per_m2": -4.64, "asymmetry": 0.0}, "Fe3": {"Vzz_1e21_V_per_m2": -4.77, "asymmetry": 0.34}, "Fe4": {"Vzz_1e21_V_per_m2": -5.17, "asymmetry": 0.26}, "Ni": {"Vzz_1e21_V_per_m2": -0.78, "asymmetry": 0.0, "isotope": "61Ni", "quadrupole_coupling_size_MHz": 3.07, "highest_NQR_line_MHz": 1.54}}}, "structure": {"cell": {"a": 4.799, "c": 23.591}, "sites": [["Nb", "3a", 0, 0, 0], ["Nb", "3a", 0, 0, 0.1273], ["Nb", "3a", 0, 0, 0.509], ["Fe", "3a", 0, 0, 0.3156], ["Fe", "3a", 0, 0, 0.815], ["Fe", "9b", 0.1661, 0.8339, 0.3979], ["Fe", "9b", 0.1671, 0.8329, 0.8998], ["Ni", "3a", 0, 0, 0.6285]], "relaxed_in": "r²SCAN", "starting_structure": "a calculated one from the Alexandria database"}, "ground_state": {"method": "r²SCAN", "program": "our DFT code", "energy_above_hull_meV_per_atom": 75, "magnetic_order": "ferrimagnetic"}, "notes_on_the_results": {"notes": ["By Löwdin's projections, Nb1's d orbitals hold 4.41 electrons, and dxy + dx²−y² − (dxz + dyz)/2 − dz² is −0.04, with z along the axis of Vzz; Nb2's d orbitals hold 4.41 electrons, and dxy + dx²−y² − (dxz + dyz)/2 − dz² is −0.02, with z along the axis of Vzz; Nb3's d orbitals hold 4.41 electrons, and dxy + dx²−y² − (dxz + dyz)/2 − dz² is +0.04, with z along the axis of Vzz. These counts move charge from anions to cations, so they compare only between sites with like neighbours, and to about 0.03 electron. A positive imbalance makes Vzz more positive, but uneven p orbitals, which aren't counted, often outweigh it.", "At Fe1, Fe2, Fe3, Fe4 and Ni, a coarser mesh of k-points may change the gradient by up to a quarter, or by 0.04 × 10²¹ V/m² where it is small."]}, "run_times": {"this_property": ["Our DFT code, r²SCAN single point with electric field gradients, 2 runs (12 atoms, spin-polarised): 71 s (784 k-points) and 1.7 min (1,323 k-points) on 16 vCPUs (AMD EPYC).", "Our DFT code, r²SCAN single point (12 atoms, 784 k-points, spin-polarised): 82 s on 16 vCPUs (AMD EPYC).", "Together these used 69 vCPU-minutes."]}}